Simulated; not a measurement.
{"formula": "Y2RuAu", "space_group": "P4/mmm", "property": "plasma frequency and Fermi velocity", "method": {"name": "r²SCAN", "program": "The DFT code and BoltzTraP2 26.3.1", "known_error": "In our tests on 28 metals, its plasma frequencies missed the measured ones by 13% in the median and were mostly too high, most of all in the magnets Fe and FeSn, at 1.7 and 2.6 times the measured."}, "notes": ["BoltzTraP2 interpolated the bands from 550 irreducible k-points. The sums over the Fermi surface are at 300 K, without spin–orbit coupling. The plasma frequency is Drude's, unscreened. All electrons are taken to have one mean free path λ, which isn't calculated. Correlations that make electrons heavier are left out."], "values": {"plasma_frequency_eV": 5.24, "rms_fermi_velocity_1e5_m_per_s": 6.4, "resistivity_times_mean_free_path_1e-16_ohm_m2": 12.4, "lowest_plasma_frequency_eV": 4.63, "highest_plasma_frequency_eV": 6.27, "resistivity_times_mean_free_path_along_best_axis_1e-16_ohm_m2": 9.26, "resistivity_times_mean_free_path_along_worst_axis_1e-16_ohm_m2": 14.8}, "structure": {"cell": {"a": 3.452, "c": 7.148}, "sites": [["Y", "2g", 0, 0, 0.2324], ["Ru", "1c", 0.5, 0.5, 0], ["Au", "1d", 0.5, 0.5, 0.5]], "relaxed_in": "r²SCAN", "starting_structure": "a calculated one from the Alexandria database"}, "ground_state": {"method": "r²SCAN", "program": "dft", "energy_above_hull_meV_per_atom": 0, "magnetic_order": "none"}, "notes_on_the_results": {"notes": ["The plasma frequency is 4.63 eV in the ab plane and 6.27 along c, with a root mean square of 5.24. On their own k-mesh, these sums have 0.55 states per eV and atom at the Fermi level.", "The resistivity times λ is 14.8 × 10⁻¹⁶ Ω m² in the ab plane and 9.26 along c, with a harmonic mean of 12.4."]}, "run_times": {"this_property": ["r²SCAN single point with band energies, 5 runs (4 atoms, 512 k-points): from 10 s (bands at 105 k-points) to 16 s (bands at 550 k-points) on 4 vCPUs (AMD EPYC), summing to 66 s.", "BoltzTraP2, band interpolation and Boltzmann transport, 3 runs (4 atoms, 5 bands): from 9 s (105 irreducible k-points) to 11 s (550 irreducible k-points) on 4 vCPUs (AMD EPYC), summing to 29 s.", "Together these used 6.3 vCPU-minutes."]}}